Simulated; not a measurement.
{"formula": "Fe2TeO6", "space_group": "P4_2/mnm", "property": "core-level shift in X-ray photoemission", "of": {"line": "Te 3d", "reference": "NiTe₂, in space group 164"}, "method": {"name": "r²SCAN without a U or spin–orbit coupling, with a core electron taken out of one atom in a supercell of 72 atoms, and the valence electrons relaxed (ΔSCF). Our own script subtracts the reference crystal's result", "program": "VASP 6.6.1, with our DFT code and pydefect 0.10.1 for a charged supercell's images", "known_error": "Our only tests on magnets were ten lines of Fe, Co, Ni, NiO, Co₃Sn₂S₂, CuBi₂O₄ and VN (to which r²SCAN gives moments), of which divalent Cu's lay 1.5 eV below the measured one, and the others from 0.7 below to 0.4 above, while in ionic oxides without moments most lines were about 1 eV too high."}, "notes": ["The spins were started in the crystal's antiferromagnetic order, but without its U. The reference, NiTe₂, is calculated with no moments allowed, so any shift includes what the moments themselves do.", "The hole leaves the supercell charged. The screening part includes a correction of +0.34 eV for its periodic images, with the electrons' permittivity of 6.4 to 7.2 that our DFT code gives in PBEsol+U.", "Counted from the valence band's top, as the known error's measurements of such crystals are too, a shift tells as much of that top as of the atom's charge. Counted from the Fermi level, as most spectra are, the line would lie higher by up to that top's real distance from the conduction band. The top is r²SCAN's, whose error differs between kinds of state, so a small shift between two crystals with unlike tops may be the functional's.", "A positive shift is a higher binding energy than the reference's. The initial-state part is from the level's depth in the ground state, and the screening part is positive where the hole is screened less well than in the reference. Satellites, vibrations and surfaces are left out.", "The level's depth is from the crystal's own cell, and the screening part from two runs of the supercell with the same settings, with the hole and without. There the hole's atom is a species of its own, and the others may have softer PAW files.", "The reference was calculated at its measured structure.", "The remaining notes are on the crystal's structure and ground state.", "In our tests on oxides, the gap in r²SCAN with a U missed measured ones by 0.5 eV on average, and was about as often too wide as too narrow.", "r²SCAN+U can choose the wrong magnetic order, or give one to a crystal that really has none."], "structure": {"cell": {"a": 4.618, "c": 9.126}, "sites": [["Fe", "4e", 0, 0, 0.3348], ["Te", "2a", 0, 0, 0], ["O", "4f", 0.2961, 0.2961, 0], ["O", "8j", 0.3077, 0.3077, 0.3396]], "relaxed_in": "r²SCAN+U (U = 2.5 eV on Fe)", "starting_structure": "a measured one from the Crystallography Open Database"}, "values": {"binding_energy_from_the_valence_band_top_eV": 575.22, "binding_energy_shift_eV": 2.6, "initial_state_part_eV": 1.17, "screening_part_eV": 1.43, "counted_from": "the valence band's top", "reference_counted_from": "the Fermi level"}, "ground_state": {"method": "r²SCAN+U", "program": "our DFT code", "energy_above_hull_meV_per_atom": 0, "magnetic_order": "antiferromagnetic"}, "run_times": {"this_property": ["Our DFT code, PBEsol+U DFPT permittivity and Born charges with their ground state (18 atoms, 100 k-points, 400-point k-mesh for the field's response in a reduced basis, spin-polarised): 2.0 min on 16 vCPUs (AMD EPYC).", "pydefect, image-charge correction: 2 s on 4 vCPUs (AMD EPYC).", "Its runs, timed or not, include those on its reference."]}}